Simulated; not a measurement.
{"material": "amorphous Al₀.₈Er₀.₂O₁.₀₉N₀.₂₇ on Si₃Ge", "family": "amorphous insulators on silicon, germanium and other cubic channels", "design": {"channel": "Si3Ge", "host": "Al", "guest": "Er", "share": 0.2, "nitrogen": 0.2}, "what": "one periodic stack of amorphous Al₀.₈Er₀.₂O₁.₀₉N₀.₂₇ and Si₃Ge(001), with two interfaces", "formula": "Al47Er12Ge24N19O76Si64", "method": "A stack is periodic, with two abrupt interfaces on Si₃Ge(001), and has no native oxide, interlayer, hydrogen or fixed charge. The insulator has just enough extra anions to take the electrons of the faces' cut bonds. The channel is an unstrained, ordered cell of eight atoms, and not a random alloy. The insulator was melted and quenched between the faces by the learned potential PET-MAD, with every mass set to 25 u, under restraints that keep the channel whole, its back bonds free of anions, the anions apart and the film unpolarised. Then r²SCAN relaxed it for up to about eight steps at one k-point, with the channel's inner planes held, and lined up the two sides by the potentials at their atoms. The insulator's edges are medians over 6 cells of the glass alone, which PET-MAD quenched and r²SCAN relaxed. They are from PBE0 with 1/ε∞ of exact exchange, in one snapshot of PET-MAD's zero-point and 300 K vibrations. The channel's edges are HSE06's at r²SCAN's lattice, with the valence edge raised as spin–orbit coupling raises r²SCAN's. The code is our DFT code, but for the channel's lattice and spin–orbit shift and the glass's ε∞, which are VASP's.", "check_against_measurements": {"summary": "This method failed its check, against internal photoemission from one group on 12 channels and photoemission from seven groups on silicon. Between channels, a change in the insulator's conduction edge over the channel's valence edge was 0.68 eV off (root mean square), where 0.5 was allowed and predicting no change gives 0.70. A change of insulator was 0.69 eV off for electrons, against 0.64, and 0.87 for holes, against 0.92. Without silica, both were about twice as far off as predicting no change. Against internal photoemission, the conduction edges of insulators other than silica lay 0.5 eV too low on silicon, on average, and 0.5 eV too high on germanium. Barriers for holes were 0.7 eV too high on average, and Al₂O₃'s and HfO₂'s on silicon 0.9 to 2.3 eV too high. Nine of the alloy channels weren't compared, SiGe among them. The channel's gap, which the barrier for electrons subtracts, is unchecked, as are the density, the permittivity and the bonds.", "properties": {}}, "known_limit": "Where our DFT code holds a lanthanide's 4f shell in the core, it uses pslibrary's PAW files with an added f projector. That projector was set by agreement with VASP, so a repeat in VASP isn't wholly independent.", "caveats": ["The potential feels no long-range field, and it sets where the ions near the interface end up, and so the interface's dipole. Melting eight pairs again in r²SCAN moved their mean barriers by up to 0.7 eV, and the standard errors leave that out.", "A stack has a gap if r²SCAN gives it over 0.3 eV at its one k-point. The others are averaged in, and the mean is unsound if they are the majority.", "The learned potential treated Er as Y. DFT has Er with its 4f shell in the core, so the edges leave out any 4f levels.", "By our own rule, a cell is partly crystallised if its cations' strongest Bragg peak is over half a perfect crystal's. Glassy ones have 0.15 to 0.4 of it, and some lie between.", "The hybrid's gaps of these glasses can miss those of real films by about 2 eV either way. Silica's is 9.9 eV against a measured 8.9 (Afanas'ev and Stesmans, 2000)."], "against_photoemission": "This very pair wasn't compared. In the check's Al₂O₃ on Si, the insulator's conduction edge over the channel's valence edge is 1.37 eV below the median of 4 series of measurements (whose values span 0.6 eV), and the barrier for holes is 1.87 eV above the median of 6 series of measurements (whose values span 1.0 eV). Nitrogen moves the valence edge, and this design may miss by another amount.", "this_stack": {"electron_barrier_ev": null, "hole_barrier_ev": null, "r2scan_gap_at_one_k_point_ev": 0.382}, "mean_of_all_stacks": {"electron_barrier_ev": null, "hole_barrier_ev": null, "percent_with_a_gap": 80.0}, "partly_crystallised": false, "strongest_bragg_peak_of_the_cations": 0.334, "mean_atom_of_the_channel_faces": {"bonds_to_insulator_anions": 1.812, "bonds_to_insulator_cations": 0.0, "bonds_along_the_face": 0.125, "share_with_under_four_bonds": 0.062}, "largest_force_left_ev_angstrom": 0.135, "quench_ps": 13.8, "structure_from_learned_potential": {"lattice_angstrom": [[10.99, 0.0, 0.0], [0.0, 10.99, 0.0], [0.0, 0.0, 31.841]], "sites_fractional": [["Si", 0.0277, 0.0351, 0.4304], ["Si", 0.2455, 0.2421, 0.4242], ["Si", 0.9732, 0.4969, 0.4349], ["Si", 0.2997, 0.7957, 0.4331], ["Si", 0.4642, 0.9516, 0.4288], ["Si", 0.7739, 0.2879, 0.4362], ["Si", 0.5295, 0.5341, 0.4349], ["Si", 0.7361, 0.73, 0.4357], ["Ge", 0.1231, 0.3916, 0.3906], ["Si", 0.3857, 0.1211, 0.3869], ["Ge", 0.1295, 0.8746, 0.3916], ["Si", 0.3841, 0.6361, 0.391], ["Ge", 0.6249, 0.3798, 0.3908], ["Si", 0.8739, 0.1382, 0.3917], ["Ge", 0.6286, 0.87, 0.3895], ["Si", 0.8739, 0.6302, 0.3879], ["Si", 0.002, 0.2553, 0.3466], ["Ge", 0.2516, 0.0011, 0.3444], ["Si", 0.0019, 0.7519, 0.3464], ["Ge", 0.2568, 0.5087, 0.3466], ["Si", 0.5051, 0.2525, 0.3458], ["Ge", 0.7546, 0.0047, 0.3472], ["Si", 0.5036, 0.7507, 0.3444], ["Ge", 0.7511, 0.5022, 0.345], ["Si", 0.1236, 0.1264, 0.302], ["Si", 0.3764, 0.3736, 0.302], ["Si", 0.1236, 0.6264, 0.302], ["Si", 0.3764, 0.8736, 0.302], ["Si", 0.6236, 0.1264, 0.302], ["Si", 0.8764, 0.3736, 0.302], ["Si", 0.6236, 0.6264, 0.302], ["Si", 0.8764, 0.8736, 0.302], ["Si", 0.9986, 0.0014, 0.2598], ["Si", 0.2514, 0.2486, 0.2598], ["Si", 0.9986, 0.5014, 0.2598], ["Si", 0.2514, 0.7486, 0.2598], ["Si", 0.4986, 0.0014, 0.2598], ["Si", 0.7514, 0.2486, 0.2598], ["Si", 0.4986, 0.5014, 0.2598], ["Si", 0.7514, 0.7486, 0.2598], ["Ge", 0.1236, 0.3736, 0.2167], ["Si", 0.3764, 0.1264, 0.2167], ["Ge", 0.1236, 0.8736, 0.2167], ["Si", 0.3764, 0.6264, 0.2167], ["Ge", 0.6236, 0.3736, 0.2167], ["Si", 0.8764, 0.1264, 0.2167], ["Ge", 0.6236, 0.8736, 0.2167], ["Si", 0.8764, 0.6264, 0.2167], ["Si", 0.9986, 0.2486, 0.1726], ["Ge", 0.2514, 0.0014, 0.1726], ["Si", 0.9986, 0.7486, 0.1726], ["Ge", 0.2514, 0.5014, 0.1726], ["Si", 0.4986, 0.2486, 0.1726], ["Ge", 0.7514, 0.0014, 0.1726], ["Si", 0.4986, 0.7486, 0.1726], ["Ge", 0.7514, 0.5014, 0.1726], ["Si", 0.1236, 0.1264, 0.1294], ["Si", 0.3764, 0.3736, 0.1294], ["Si", 0.1236, 0.6264, 0.1294], ["Si", 0.3764, 0.8736, 0.1294], ["Si", 0.6236, 0.1264, 0.1294], ["Si", 0.8764, 0.3736, 0.1294], ["Si", 0.6236, 0.6264, 0.1294], ["Si", 0.8764, 0.8736, 0.1294], ["Si", 0.9936, 0.0089, 0.0832], ["Si", 0.2464, 0.2536, 0.0822], ["Si", 0.002, 0.5011, 0.0868], ["Si", 0.2505, 0.7522, 0.0882], ["Si", 0.4944, 0.0043, 0.0826], ["Si", 0.755, 0.2466, 0.0878], ["Si", 0.4975, 0.5012, 0.0882], ["Si", 0.7546, 0.7551, 0.0868], ["Ge", 0.122, 0.3886, 0.0366], ["Si", 0.3705, 0.1344, 0.0345], ["Ge", 0.1181, 0.8645, 0.0429], ["Si", 0.3877, 0.6412, 0.0471], ["Ge", 0.6259, 0.3715, 0.0484], ["Si", 0.8794, 0.1517, 0.0369], ["Ge", 0.6398, 0.8866, 0.0414], ["Si", 0.8836, 0.6313, 0.045], ["Si", 0.9592, 0.3198, 0.9881], ["Ge", 0.2044, 0.0103, 0.9953], ["Si", 0.0226, 0.7192, 0.9962], ["Ge", 0.259, 0.5384, 0.9971], ["Si", 0.5255, 0.2537, 0.9967], ["Ge", 0.7386, 0.0407, 0.9916], ["Si", 0.5388, 0.7328, 0.0033], ["Ge", 0.7441, 0.5125, 0.0061], ["Al", 0.679, 0.9886, 0.5886], ["N", 0.2082, 0.0249, 0.6424], ["Er", 0.1732, 0.7287, 0.6666], ["Er", 0.8212, 0.4534, 0.5918], ["O", 0.6148, 0.2281, 0.6929], ["Al", 0.1745, 0.1068, 0.8258], ["O", 0.0682, 0.1645, 0.8672], ["N", 0.7055, 0.0743, 0.5388], ["Al", 0.1313, 0.172, 0.9215], ["Al", 0.8824, 0.5859, 0.6769], ["O", 0.8166, 0.7815, 0.4765], ["Al", 0.9572, 0.9387, 0.9386], ["O", 0.9859, 0.6914, 0.6975], ["Al", 0.0859, 0.6404, 0.8192], ["Al", 0.4505, 0.7722, 0.7385], ["O", 0.7901, 0.8748, 0.5862], ["O", 0.4808, 0.2246, 0.6134], ["O", 0.4495, 0.0281, 0.6627], ["Al", 0.4031, 0.1016, 0.8897], ["O", 0.955, 0.4731, 0.6473], ["O", 0.8421, 0.2925, 0.6858], ["O", 0.5424, 0.0189, 0.9079], ["O", 0.0413, 0.8224, 0.6183], ["O", 0.8922, 0.2848, 0.8], ["O", 0.2944, 0.2664, 0.4713], ["Al", 0.2933, 0.2451, 0.743], ["Al", 0.3296, 0.649, 0.8143], ["O", 0.8361, 0.5349, 0.7818], ["O", 0.8064, 0.5818, 0.5383], ["Al", 0.1036, 0.9647, 0.603], ["O", 0.9666, 0.8786, 0.8871], ["O", 0.3995, 0.4473, 0.5699], ["O", 0.5625, 0.7748, 0.8863], ["O", 0.6667, 0.685, 0.825], ["Er", 0.825, 0.0941, 0.6866], ["O", 0.488, 0.3565, 0.962], ["O", 0.6477, 0.1686, 0.803], ["N", 0.3058, 0.8354, 0.7162], ["Al", 0.7727, 0.3978, 0.7913], ["O", 0.0475, 0.4054, 0.7279], ["Al", 0.3913, 0.5762, 0.6033], ["Er", 0.4888, 0.4457, 0.7805], ["O", 0.2594, 0.0892, 0.7241], ["N", 0.0501, 0.9203, 0.738], ["O", 0.4383, 0.6337, 0.7658], ["O", 0.7993, 0.7893, 0.7523], ["O", 0.0576, 0.2606, 0.631], ["Al", 0.928, 0.8284, 0.7193], ["Al", 0.5041, 0.5195, 0.9524], ["Al", 0.5464, 0.032, 0.5239], ["N", 0.8531, 0.4269, 0.9687], ["Er", 0.4313, 0.3243, 0.5193], ["O", 0.3275, 0.0715, 0.8402], ["Al", 0.6322, 0.2533, 0.8496], ["O", 0.6798, 0.9457, 0.8417], ["Al", 0.8782, 0.8107, 0.6263], ["O", 0.493, 0.2331, 0.873], ["Al", 0.6669, 0.8744, 0.7352], ["Al", 0.1818, 0.8394, 0.7616], ["Er", 0.6114, 0.6289, 0.6558], ["N", 0.0876, 0.4708, 0.8085], ["Al", 0.7003, 0.0264, 0.894], ["O", 0.1309, 0.6359, 0.9718], ["O", 0.0079, 0.5828, 0.4751], ["O", 0.5511, 0.8587, 0.7737], ["O", 0.6552, 0.3993, 0.8296], ["Al", 0.6039, 0.1944, 0.7492], ["O", 0.0317, 0.1609, 0.6998], ["N", 0.6155, 0.6079, 0.9829], ["O", 0.1451, 0.1311, 0.4355], ["N", 0.1524, 0.9319, 0.8169], ["N", 0.3349, 0.5461, 0.9452], ["Al", 0.4769, 0.8714, 0.9189], ["O", 0.289, 0.1936, 0.9148], ["Er", 0.3773, 0.3869, 0.8918], ["Al", 0.0365, 0.3363, 0.7791], ["Al", 0.6399, 0.6324, 0.8788], ["O", 0.9944, 0.7726, 0.5331], ["O", 0.1536, 0.2176, 0.5505], ["O", 0.5189, 0.9696, 0.4754], ["O", 0.0132, 0.0114, 0.4808], ["O", 0.8547, 0.893, 0.6741], ["O", 0.3944, 0.7981, 0.8279], ["N", 0.8888, 0.3785, 0.4458], ["Al", 0.9052, 0.6668, 0.5062], ["Er", 0.2071, 0.0961, 0.5062], ["O", 0.5755, 0.7815, 0.7001], ["O", 0.9538, 0.7843, 0.9573], ["O", 0.5266, 0.9505, 0.5733], ["N", 0.7123, 0.0365, 0.7416], ["O", 0.7565, 0.1737, 0.8745], ["O", 0.6713, 0.3566, 0.7492], ["Er", 0.6081, 0.5679, 0.528], ["Al", 0.7064, 0.3745, 0.6922], ["Al", 0.1892, 0.5848, 0.9127], ["O", 0.9184, 0.3665, 0.8769], ["Al", 0.5688, 0.8211, 0.8288], ["O", 0.5536, 0.5152, 0.9003], ["N", 0.7992, 0.9965, 0.9403], ["O", 0.2021, 0.665, 0.8618], ["Al", 0.7436, 0.0394, 0.8002], ["O", 0.8979, 0.0425, 0.8209], ["O", 0.8804, 0.2819, 0.5604], ["Er", 0.8783, 0.9459, 0.5271], ["O", 0.0336, 0.2719, 0.948], ["O", 0.7066, 0.2434, 0.4784], ["Al", 0.0175, 0.2125, 0.5788], ["N", 0.9447, 0.7353, 0.8265], ["O", 0.013, 0.5767, 0.8988], ["O", 0.4751, 0.4762, 0.4784], ["N", 0.4394, 0.4937, 0.6518], ["N", 0.6329, 0.6323, 0.4555], ["Al", 0.53, 0.3797, 0.6067], ["O", 0.9864, 0.0515, 0.5797], ["O", 0.4667, 0.8103, 0.968], ["O", 0.3815, 0.5036, 0.8332], ["N", 0.1898, 0.6749, 0.7761], ["O", 0.7937, 0.618, 0.8977], ["O", 0.6681, 0.4148, 0.6365], ["Al", 0.9892, 0.9047, 0.8316], ["O", 0.2704, 0.7704, 0.4823], ["Al", 0.1597, 0.1726, 0.6637], ["O", 0.8131, 0.6638, 0.6327], ["O", 0.7443, 0.5358, 0.6986], ["O", 0.183, 0.4262, 0.8952], ["O", 0.6899, 0.0713, 0.6349], ["Al", 0.0594, 0.4336, 0.8624], ["O", 0.6202, 0.1526, 0.9787], ["Al", 0.8092, 0.6811, 0.796], ["O", 0.4099, 0.123, 0.5299], ["Al", 0.7329, 0.2425, 0.5341], ["Al", 0.9253, 0.7172, 0.886], ["Al", 0.9073, 0.2034, 0.8511], ["O", 0.3033, 0.4189, 0.7449], ["O", 0.4497, 0.2425, 0.7576], ["O", 0.265, 0.6754, 0.6023], ["Al", 0.5559, 0.1417, 0.6532], ["N", 0.1458, 0.2049, 0.7796], ["N", 0.0995, 0.0297, 0.9529], ["Al", 0.1012, 0.0782, 0.7416], ["Al", 0.9918, 0.3411, 0.6783], ["Al", 0.8761, 0.4813, 0.9147], ["O", 0.2115, 0.9458, 0.5592], ["Er", 0.1851, 0.7545, 0.543], ["Al", 0.3164, 0.9821, 0.6885], ["N", 0.6295, 0.3699, 0.5531], ["O", 0.2623, 0.2858, 0.6832], ["Er", 0.3693, 0.0555, 0.596], ["O", 0.5368, 0.6421, 0.5889], ["Al", 0.1668, 0.5216, 0.7477], ["Al", 0.3168, 0.4401, 0.6857], ["O", 0.3367, 0.9282, 0.9013], ["O", 0.2049, 0.5543, 0.6918], ["Al", 0.2926, 0.9078, 0.8487]]}, "structure_after_r2scan": {"lattice_angstrom": [[10.99, 0.0, 0.0], [0.0, 10.99, 0.0], [0.0, 0.0, 31.841]], "sites_fractional": [["Si", 0.0225, 0.0251, 0.4321], ["Si", 0.2399, 0.2303, 0.4269], ["Si", 0.9716, 0.49, 0.436], ["Si", 0.294, 0.7888, 0.4333], ["Si", 0.4564, 0.9434, 0.4291], ["Si", 0.7703, 0.2763, 0.4367], ["Si", 0.5247, 0.524, 0.4365], ["Si", 0.7316, 0.7203, 0.4381], ["Ge", 0.1234, 0.3837, 0.3918], ["Si", 0.3825, 0.1161, 0.3881], ["Ge", 0.125, 0.8684, 0.3919], ["Si", 0.3809, 0.6294, 0.3919], ["Ge", 0.621, 0.3737, 0.391], ["Si", 0.8733, 0.1305, 0.3916], ["Ge", 0.627, 0.8662, 0.3911], ["Si", 0.8713, 0.6271, 0.3889], ["Si", 0.9997, 0.2523, 0.3474], ["Ge", 0.2481, 0.998, 0.3451], ["Si", 0.9981, 0.7483, 0.3464], ["Ge", 0.2542, 0.5051, 0.3469], ["Si", 0.5005, 0.2478, 0.3459], ["Ge", 0.7515, 0.0008, 0.3472], ["Si", 0.5019, 0.7464, 0.3456], ["Ge", 0.7486, 0.4992, 0.3461], ["Si", 0.1236, 0.1264, 0.302], ["Si", 0.3764, 0.3736, 0.302], ["Si", 0.1236, 0.6264, 0.302], ["Si", 0.3764, 0.8736, 0.302], ["Si", 0.6236, 0.1264, 0.302], ["Si", 0.8764, 0.3736, 0.302], ["Si", 0.6236, 0.6264, 0.302], ["Si", 0.8764, 0.8736, 0.302], ["Si", 0.9986, 0.0014, 0.2598], ["Si", 0.2514, 0.2486, 0.2598], ["Si", 0.9986, 0.5014, 0.2598], ["Si", 0.2514, 0.7486, 0.2598], ["Si", 0.4986, 0.0014, 0.2598], ["Si", 0.7514, 0.2486, 0.2598], ["Si", 0.4986, 0.5014, 0.2598], ["Si", 0.7514, 0.7486, 0.2598], ["Ge", 0.1236, 0.3736, 0.2167], ["Si", 0.3764, 0.1264, 0.2167], ["Ge", 0.1236, 0.8736, 0.2167], ["Si", 0.3764, 0.6264, 0.2167], ["Ge", 0.6236, 0.3736, 0.2167], ["Si", 0.8764, 0.1264, 0.2167], ["Ge", 0.6236, 0.8736, 0.2167], ["Si", 0.8764, 0.6264, 0.2167], ["Si", 0.9986, 0.2486, 0.1726], ["Ge", 0.2514, 0.0014, 0.1726], ["Si", 0.9986, 0.7486, 0.1726], ["Ge", 0.2514, 0.5014, 0.1726], ["Si", 0.4986, 0.2486, 0.1726], ["Ge", 0.7514, 0.0014, 0.1726], ["Si", 0.4986, 0.7486, 0.1726], ["Ge", 0.7514, 0.5014, 0.1726], ["Si", 0.1236, 0.1264, 0.1294], ["Si", 0.3764, 0.3736, 0.1294], ["Si", 0.1236, 0.6264, 0.1294], ["Si", 0.3764, 0.8736, 0.1294], ["Si", 0.6236, 0.1264, 0.1294], ["Si", 0.8764, 0.3736, 0.1294], ["Si", 0.6236, 0.6264, 0.1294], ["Si", 0.8764, 0.8736, 0.1294], ["Si", 0.993, 0.0091, 0.0846], ["Si", 0.2454, 0.2508, 0.0829], ["Si", 0.001, 0.4988, 0.0877], ["Si", 0.252, 0.7503, 0.089], ["Si", 0.4941, 0.0006, 0.0827], ["Si", 0.7546, 0.2445, 0.088], ["Si", 0.4981, 0.4988, 0.0887], ["Si", 0.7517, 0.7547, 0.0876], ["Ge", 0.118, 0.3813, 0.038], ["Si", 0.366, 0.1276, 0.0355], ["Ge", 0.1131, 0.8616, 0.0469], ["Si", 0.383, 0.6326, 0.0477], ["Ge", 0.6207, 0.3641, 0.0486], ["Si", 0.876, 0.1431, 0.0369], ["Ge", 0.6343, 0.8777, 0.0406], ["Si", 0.8723, 0.6221, 0.0477], ["Si", 0.9576, 0.3063, 0.9908], ["Ge", 0.1957, 0.998, 0.9955], ["Si", 0.0132, 0.7166, 0.0042], ["Ge", 0.2476, 0.5324, 0.9991], ["Si", 0.5194, 0.2415, 0.9981], ["Ge", 0.7344, 0.0307, 0.992], ["Si", 0.5322, 0.7193, 0.0043], ["Ge", 0.7398, 0.5003, 0.0059], ["Al", 0.6705, 0.9645, 0.5886], ["N", 0.1989, 0.9955, 0.6421], ["Er", 0.1615, 0.6956, 0.6654], ["Er", 0.8053, 0.429, 0.5918], ["O", 0.6022, 0.1975, 0.6937], ["Al", 0.1678, 0.0791, 0.8237], ["O", 0.0671, 0.168, 0.8647], ["N", 0.6966, 0.0532, 0.5394], ["Al", 0.1282, 0.1596, 0.923], ["Al", 0.8678, 0.5575, 0.6762], ["O", 0.8109, 0.7673, 0.4798], ["Al", 0.9486, 0.9209, 0.9398], ["O", 0.9749, 0.6598, 0.6967], ["Al", 0.0744, 0.5969, 0.8192], ["Al", 0.4411, 0.7374, 0.7384], ["O", 0.782, 0.8511, 0.5857], ["O", 0.4719, 0.1967, 0.6145], ["O", 0.4391, 0.9968, 0.662], ["Al", 0.395, 0.0769, 0.8895], ["O", 0.9357, 0.4435, 0.6458], ["O", 0.8299, 0.2604, 0.6874], ["O", 0.5344, 0.9963, 0.9086], ["O", 0.03, 0.7957, 0.6201], ["O", 0.8781, 0.2564, 0.7991], ["O", 0.2875, 0.2514, 0.4744], ["Al", 0.2826, 0.2114, 0.7416], ["Al", 0.3188, 0.6156, 0.8147], ["O", 0.8289, 0.5066, 0.7816], ["O", 0.7995, 0.5608, 0.5393], ["Al", 0.0934, 0.9364, 0.6028], ["O", 0.958, 0.8494, 0.8894], ["O", 0.3853, 0.4153, 0.5706], ["O", 0.556, 0.749, 0.8872], ["O", 0.6611, 0.6577, 0.8264], ["Er", 0.8123, 0.063, 0.6873], ["O", 0.4765, 0.3423, 0.9633], ["O", 0.6383, 0.1408, 0.8035], ["N", 0.2948, 0.8, 0.7156], ["Al", 0.7592, 0.3724, 0.7906], ["O", 0.0353, 0.3734, 0.7255], ["Al", 0.3798, 0.5475, 0.6028], ["Er", 0.4731, 0.412, 0.7804], ["O", 0.2495, 0.0538, 0.7239], ["N", 0.0405, 0.8847, 0.7393], ["O", 0.4283, 0.6001, 0.7667], ["O", 0.7908, 0.7595, 0.7534], ["O", 0.0456, 0.2319, 0.6318], ["Al", 0.9179, 0.7962, 0.7192], ["Al", 0.4886, 0.5061, 0.9534], ["Al", 0.5358, 0.0135, 0.5252], ["N", 0.8516, 0.4109, 0.9707], ["Er", 0.4285, 0.3056, 0.5194], ["O", 0.3189, 0.0469, 0.84], ["Al", 0.6214, 0.2284, 0.8492], ["O", 0.6697, 0.919, 0.8424], ["Al", 0.8658, 0.7843, 0.6265], ["O", 0.4833, 0.2094, 0.8731], ["Al", 0.6576, 0.8424, 0.7353], ["Al", 0.1711, 0.8019, 0.7611], ["Er", 0.6, 0.5967, 0.6559], ["N", 0.0813, 0.4281, 0.8072], ["Al", 0.6914, 0.0028, 0.8944], ["O", 0.1227, 0.6341, 0.9839], ["O", 0.0039, 0.5701, 0.4776], ["O", 0.5415, 0.8249, 0.7738], ["O", 0.6437, 0.3739, 0.8294], ["Al", 0.5918, 0.1641, 0.7498], ["O", 0.0176, 0.1206, 0.699], ["N", 0.6053, 0.5922, 0.9837], ["O", 0.1381, 0.1218, 0.4382], ["N", 0.1427, 0.9051, 0.8186], ["N", 0.3162, 0.5288, 0.9455], ["Al", 0.4699, 0.848, 0.9187], ["O", 0.2855, 0.1718, 0.9157], ["Er", 0.3751, 0.3622, 0.8935], ["Al", 0.0219, 0.3018, 0.7753], ["Al", 0.6354, 0.606, 0.8802], ["O", 0.9892, 0.7568, 0.5353], ["O", 0.139, 0.1923, 0.5514], ["O", 0.5052, 0.9538, 0.4767], ["O", 0.0054, 0.9969, 0.4822], ["O", 0.842, 0.8638, 0.6752], ["O", 0.3846, 0.7671, 0.8286], ["N", 0.877, 0.3777, 0.4435], ["Al", 0.8986, 0.6507, 0.5088], ["Er", 0.2017, 0.0792, 0.5076], ["O", 0.5667, 0.747, 0.7004], ["O", 0.9429, 0.7817, 0.9664], ["O", 0.5165, 0.9299, 0.5739], ["N", 0.7011, 0.0061, 0.7424], ["O", 0.7453, 0.1508, 0.8747], ["O", 0.6564, 0.3293, 0.7495], ["Er", 0.6048, 0.5451, 0.5285], ["Al", 0.694, 0.344, 0.6924], ["Al", 0.1791, 0.5507, 0.9083], ["O", 0.9152, 0.3425, 0.8773], ["Al", 0.56, 0.7909, 0.8292], ["O", 0.541, 0.4948, 0.9017], ["N", 0.7921, 0.9829, 0.9406], ["O", 0.1949, 0.6289, 0.8591], ["Al", 0.7336, 0.0108, 0.8007], ["O", 0.8894, 0.0157, 0.8238], ["O", 0.8684, 0.2596, 0.5622], ["Er", 0.8722, 0.926, 0.528], ["O", 0.0344, 0.2593, 0.9507], ["O", 0.7059, 0.2281, 0.4788], ["Al", 0.0041, 0.1862, 0.5797], ["N", 0.939, 0.7023, 0.828], ["O", 0.0124, 0.5664, 0.9083], ["O", 0.4724, 0.4608, 0.4798], ["N", 0.4287, 0.4654, 0.6516], ["N", 0.6298, 0.6199, 0.4567], ["Al", 0.5184, 0.3525, 0.607], ["O", 0.9749, 0.025, 0.5807], ["O", 0.4588, 0.7939, 0.9687], ["O", 0.3731, 0.4688, 0.8337], ["N", 0.1772, 0.6383, 0.7759], ["O", 0.7901, 0.5897, 0.8984], ["O", 0.657, 0.3851, 0.6368], ["Al", 0.9817, 0.8728, 0.8331], ["O", 0.2631, 0.762, 0.4824], ["Al", 0.1464, 0.141, 0.6638], ["O", 0.7976, 0.638, 0.6329], ["O", 0.7311, 0.5059, 0.6984], ["O", 0.1779, 0.3928, 0.8932], ["O", 0.6814, 0.0427, 0.6359], ["Al", 0.0678, 0.3531, 0.8577], ["O", 0.6157, 0.1426, 0.9799], ["Al", 0.8019, 0.6519, 0.797], ["O", 0.3995, 0.1058, 0.5319], ["Al", 0.7241, 0.2205, 0.5346], ["Al", 0.9206, 0.6886, 0.8868], ["Al", 0.8918, 0.1786, 0.8503], ["O", 0.2934, 0.3866, 0.7439], ["O", 0.4369, 0.2097, 0.7587], ["O", 0.2549, 0.65, 0.6011], ["Al", 0.5459, 0.1111, 0.6536], ["N", 0.1334, 0.1723, 0.7774], ["N", 0.092, 0.015, 0.9522], ["Al", 0.0911, 0.0419, 0.7404], ["Al", 0.9758, 0.3138, 0.6763], ["Al", 0.8846, 0.4589, 0.9159], ["O", 0.2022, 0.9232, 0.559], ["Er", 0.1794, 0.7356, 0.5419], ["Al", 0.306, 0.9482, 0.6876], ["N", 0.6206, 0.3485, 0.5536], ["O", 0.2517, 0.2524, 0.683], ["Er", 0.3596, 0.0325, 0.5966], ["O", 0.5285, 0.608, 0.5887], ["Al", 0.1567, 0.4875, 0.7467], ["Al", 0.305, 0.4083, 0.6845], ["O", 0.3301, 0.9047, 0.9007], ["O", 0.193, 0.5226, 0.6906], ["Al", 0.2855, 0.8815, 0.8483]]}, "definitions": "The barrier for holes is the channel's valence edge less the insulator's, and that for electrons is the insulator's conduction edge less the channel's. By our own rule, the glass's valence edge passes over one filled level for every 20 anions, which in oxides usually puts it 0.2 to 0.7 eV under the highest, and with nitrogen can put it further. Its conduction edge passes over up to as many empty levels that are spread over fewer than ten atoms.", "notes_on_the_results": {"why_null": "On silicon, melts by this potential put the conduction edges of Al₂O₃, AlN and ZrO₂ 0.9 to 1.7 eV below those from internal photoemission. Si₃Ge wasn't compared, but its faces are mostly silicon, so its barriers are left null too where the cations are mostly Al or mostly Zr."}, "run_times": ["r²SCAN and HSE06 on the channel's crystal in our DFT code (8 atoms): 120 s on 16 vCPUs (Intel Xeon).", "melt, quench and vibrations of the glass with PET-MAD, 6 runs (118 atoms): 1,490 to 2,742 s each on 4 vCPUs (AMD EPYC, Intel Xeon).", "r²SCAN relaxation of the glass in our DFT code, 6 runs (118 atoms): 100 to 1,030 s each on 16 vCPUs (AMD EPYC, Intel Xeon).", "levels of the glass in our DFT code, once with HSE06 and twice with dielectric-dependent PBE0, 6 runs (118 atoms): 161 to 964 s each on 16 vCPUs (AMD EPYC, Intel Xeon).", "melt and quench of the insulator on the channel with PET-MAD, 10 runs (242 atoms): 845 to 1,918 s each on 16 vCPUs (AMD EPYC, Intel Xeon).", "r²SCAN relaxation of the stack in our DFT code, 10 runs (242 atoms): 141 to 527 s each on 16 vCPUs (AMD EPYC, Intel Xeon)."]}